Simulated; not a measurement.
{"formula": "MgHgSn2P4", "space_group": "I-4", "property": "point defect", "of": {"defect": "Eu on Hg's site"}, "method": {"name": "HSE06 supercell at one k-point, with the atoms held where r²SCAN+rVV10 left them after a search in PBEsol, and corrected for its size", "program": "VASP 6.6.1, with our DFT code for the band gap and the permittivities, and pydefect 0.10.1 for the correction", "known_error": "Levels of a 4f shell weren't checked against measurement, but in r²SCAN Eu's lay 1.1 and 2.9 eV nearer the valence band, in two crystals, than an empirical model of spectra puts them."}, "notes": ["Charges from +1 to −1 were calculated, in a supercell of 48 atoms whose images lie 10.9 Å apart. There, at one mean-value k-point, away from Γ, VASP relaxed seven defect structures with PBEsol, and then, with r²SCAN+rVV10, the best at each charge that the defect held. A relaxation stops, often at its first step in the second functional, once it is predicted to gain under 4 meV more in the first or 8 meV in the second, and that gain is counted. One that runs out of steps may have up to 50 meV left. The size correction (after Kumagai and Oba) uses a static permittivity of 13.6 to 13.9 by axis.", "Each charge's spin was set by Hund's rule.", "The remaining notes are on the crystal's structure and ground state.", "Without spin–orbit coupling, a narrow gap in r²SCAN+rVV10 of a compound of Sb, Te, Hg or Tl can be too wide as well as too narrow."], "caution": "Some of these results are doubtful; see the notes after them.", "structure": {"cell": {"a": 5.889, "c": 11.505}, "sites": [["Mg", "2a", 0, 0, 0], ["Hg", "2c", 0, 0.5, 0.25], ["Sn", "2b", 0, 0, 0.5], ["Sn", "2d", 0, 0.5, 0.75], ["P", "8g", 0.2457, 0.2527, 0.6237]], "relaxed_in": "r²SCAN+rVV10", "starting_structure": "a calculated one from the Open Quantum Materials Database"}, "values": {"stable_charges": null, "transition_levels": null}, "ground_state": {"method": "r²SCAN+rVV10", "program": "our DFT code", "energy_above_hull_meV_per_atom": 43, "magnetic_order": "none"}, "notes_on_the_results": {"notes": ["VASP then ran HSE06 on two of the defect's structures and on the perfect cell, with the atoms held. Those are the states that were stable in r²SCAN or might become so, with any other spin that lay lowest in PBEsol but that neither of the two could hold, and the hybrid hasn't tested any other charge. The valence-band top is the perfect cell's highest level, moved by r²SCAN's step from its k-point to the true top, and the gap of 1.3 eV is HSE06's by our DFT code. These values leave out spin–orbit coupling, which narrows the ground state's gap by 0.02 eV.", "Its levels in HSE06 aren't settled, since not every run finished soundly.", "Counting from the valence-band top, the study from r²SCAN+rVV10's energies, in the same gap, has (+1/0) at 0.41 eV.", "These further numbers aren't settled. HSE06 has only a state at a charge of 0, and so no level."]}, "run_times": {"this_property": ["Our DFT code, r²SCAN single point, 2 runs (8 atoms): 6 s (4×4×4 k-mesh) and 10 s (200 k-points) on 4 vCPUs (AMD EPYC).", "Our DFT code, r²SCAN single point with band energies, 2 runs (8 atoms, 4×4×4 k-mesh): 6 s (bands at 18 k-points) and 11 s (bands at 62 k-points) on 4 vCPUs (AMD EPYC).", "Our DFT code, HSE06 single point with band energies (8 atoms, 75 k-points, bands at 2 k-points): 27 s on 16 vCPUs (AMD EPYC 9R45).", "Our DFT code, r²SCAN single point with band energies (8 atoms, 5×5×5 k-mesh, bands at 4 k-points): 28 s on 4 vCPUs (AMD EPYC 7R43).", "Our DFT code, r²SCAN DFPT Γ-point phonons, permittivity and Born charges with their ground state (8 atoms, 128 k-points, 9×9×9 k-mesh for the density and further k-points of its own for the field's response): 85 s on 16 vCPUs (Intel Xeon).", "pydefect, finite-size charge corrections, 6 runs: 2 to 3 s each on 4 vCPUs (AMD EPYC), summing to 13 s.", "Its runs, timed or not, include those on the perfect crystal, and the semilocal search for the defect's structures."]}}